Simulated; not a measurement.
{"material": "amorphous C₅₈H₄₂ at 2.461 g/cm³", "family": "covalent amorphous films", "design": {"base": "C", "second": "H", "second_percent": 42, "third": null, "third_percent": 0, "fourth": null, "fourth_percent": 0, "packing": 100}, "nominal_atomic_percent": {"C": 58.0, "H": 42.0}, "method": "One cell of this glass, which learned potentials quenched from the melt and DFT then relaxed. One cell's values scatter about the glass's. Springs hindered gas molecules from forming while it was hot, and where there is Si they also hinder any O from bonding to C or H. The density is an input. So fast a quench leaves far more dangling bonds than a real film has, and the composition may really crystallise or unmix. VASP then calculated the cells in r²SCAN+rVV10 at one k-point, without spin. A learned potential proposes how the ions follow a strain or a field, and directions in which it slides are pinned. That can leave one cell's modulus a fifth too high. The moduli are Voigt's averages, an upper bound. Neighbours are counted within 0.4 Å of the sum of their covalent radii but not across four-membered rings, and their means are over the atoms other than hydrogen. The mean bond length averages each kind of bond's median, and leaves out bonds to hydrogen. The formation energy is from the elements' crystals and molecules, with no correction. The electrons' responses are plain r²SCAN's. The spectrum is of independent electrons on a finer mesh, with the empty bands raised by HSE06's shift. The index is at 633 nm, from ε∞ in a finite field, with that spectrum's dispersion.", "check_against_measurements": {"summary": "Against measurements on deposited films, at their measured densities, this method's mean error, and its root-mean-square error in a change, were: Young's modulus 15% high and 31% (9 cases, and 4 with no value); index 31% high and 76% (10 cases, and 7 with no value); dielectric constant κ 4% low and 23% (13 cases, and 1 with no value). Over amorphous materials of all sorts, they were 1% high and 2% for 50 bond lengths, and 1% high and 13% for 53 coordination numbers. The index did no better than predicting no change. No formation energy or thermal conductivity was compared.", "properties": {"Young's modulus": {"bar": "missed, with an error in a change of 31%, against a bar of 22% and 143% for predicting no change", "least_change_taken_as_resolved": "37%"}, "dielectric constant κ": {"bar": "missed, with an error in a change of 23%, against a bar of 15% and 40% for predicting no change", "least_change_taken_as_resolved": "27%"}, "mean bond length": {"bar": "missed, with an error in a change of 2.7% among films, against a bar of 2% and 22% for predicting no change", "least_change_taken_as_resolved": "4%"}, "mean coordination number": {"bar": "missed, with an error in a change of 13% (15% among films), against a bar of 10% and 69% for predicting no change", "least_change_taken_as_resolved": "17%"}}, "failed": {"refractive index": "an error in a change of 76%, against a bar of 3.5% and 18% for predicting no change"}}, "atoms_in_the_cell": {"C": 82, "H": 60}, "density_g_per_cm3": 2.461, "youngs_modulus_gpa": 352.269, "mean_coordination": 3.707, "mean_bond_length_angstrom": 1.486, "formation_energy_ev_per_atom": 0.284, "pressure_gpa": 33.657, "bulk_modulus_gpa": 270.219, "shear_modulus_gpa": 137.313, "failures": [], "structure_from_the_learned_potential": {"cubic_cell_side_angstrom": 8.902, "positions_angstrom": {"C": [[6.752, 1.566, 2.299], [0.203, 1.323, 6.021], [6.743, 6.866, 4.797], [8.017, 3.543, 0.279], [8.81, 6.792, 2.525], [6.596, 1.206, 8.876], [2.252, 6.553, 3.407], [6.251, 1.54, 5.445], [6.125, 6.415, 1.157], [5.759, 4.156, 4.806], [2.174, 6.871, 5.738], [1.288, 4.52, 8.508], [4.73, 3.561, 3.92], [2.637, 2.701, 0.641], [5.306, 1.034, 1.964], [5.72, 4.138, 1.043], [3.856, 7.995, 2.197], [7.72, 8.799, 3.654], [1.487, 7.453, 6.882], [1.374, 6.777, 2.236], [8.442, 3.61, 6.707], [7.959, 0.751, 6.9], [4.033, 1.618, 2.537], [1.605, 1.545, 6.585], [5.793, 8.613, 6.817], [7.73, 4.231, 3.265], [7.497, 1.301, 3.5], [5.912, 2.044, 6.79], [8.635, 2.626, 5.482], [2.637, 3.86, 8.547], [4.869, 0.917, 7.114], [5.316, 1.717, 0.47], [4.089, 4.871, 6.248], [1.525, 7.22, 4.5], [5.431, 5.089, 5.717], [7.084, 5.839, 0.37], [6.238, 7.747, 1.514], [0.092, 4.548, 4.004], [1.901, 1.027, 7.905], [1.226, 2.698, 1.183], [8.119, 6.489, 8.737], [3.1, 0.405, 2.617], [1.725, 2.768, 3.684], [6.838, 4.437, 0.145], [3.696, 5.676, 7.432], [2.623, 1.191, 5.537], [0.486, 3.97, 0.754], [7.57, 8.426, 1.212], [1.156, 2.021, 2.521], [0.711, 3.36, 4.601], [5.177, 5.406, 1.606], [4.203, 2.156, 3.954], [7.468, 0.977, 1.116], [6.845, 0.208, 5.912], [3.715, 4.867, 8.661], [2.842, 2.306, 4.586], [4.285, 1.332, 8.398], [4.005, 0.685, 5.884], [5.006, 3.034, 1.006], [7.295, 2.263, 4.642], [0.733, 4.487, 7.085], [1.886, 7.13, 1.08], [8.121, 7.886, 8.84], [0.06, 7.609, 6.625], [3.882, 7.739, 8.639], [8.18, 2.801, 7.917], [5.218, 8.503, 1.996], [6.913, 3.604, 4.244], [7.27, 8.227, 4.835], [3.668, 7.092, 3.38], [1.674, 0.643, 2.259], [4.433, 6.879, 7.651], [5.486, 7.285, 6.887], [7.147, 1.786, 7.648], [3.353, 7.114, 0.977], [8.114, 8.044, 2.507], [3.768, 5.629, 1.078], [2.969, 1.561, 8.623], [4.96, 1.135, 4.752], [6.236, 6.277, 6.087], [8.355, 8.465, 7.636], [3.705, 2.834, 1.667]], "H": [[1.058, 8.871, 2.823], [2.965, 3.16, 5.239], [7.435, 6.164, 4.378], [3.87, 7.675, 4.266], [0.072, 1.834, 2.821], [0.469, 4.706, 1.541], [5.209, 3.659, 2.971], [3.096, 8.351, 8.22], [0.53, 5.47, 6.716], [2.821, 3.39, 7.59], [2.131, 3.683, 3.247], [3.236, 7.055, 5.746], [5.486, 3.026, 6.883], [1.727, 2.613, 6.713], [8.643, 6.356, 3.469], [5.926, 6.88, 4.074], [8.811, 5.258, 4.803], [1.463, 5.556, 8.769], [0.81, 4.954, 3.322], [5.207, 0.285, 4.115], [1.614, 6.908, 7.793], [4.625, 4.346, 8.509], [0.318, 0.683, 5.154], [7.251, 5.092, 2.83], [7.072, 5.979, 6.719], [2.672, 5.95, 7.336], [1.482, 0.388, 1.231], [0.527, 6.858, 4.586], [2.182, 0.358, 5.027], [2.335, 5.494, 3.668], [4.362, 6.277, 3.437], [5.201, 5.365, 2.685], [4.617, 8.469, 0.029], [8.473, 6.657, 6.507], [6.298, 0.194, 8.545], [6.45, 4.335, 8.022], [4.024, 3.812, 6.491], [8.476, 1.323, 1.016], [2.064, 5.799, 5.739], [3.065, 0.243, 3.68], [1.622, 4.234, 6.541], [1.39, 3.822, 5.284], [1.414, 8.268, 4.285], [8.81, 8.064, 5.655], [7.596, 4.255, 6.488], [0.76, 1.962, 0.553], [3.446, 3.667, 2.28], [3.879, 4.25, 3.883], [8.36, 6.155, 1.79], [1.91, 8.433, 7.133], [3.05, 5.168, 1.743], [3.893, 8.519, 5.85], [8.754, 5.965, 8.087], [1.057, 0.657, 8.458], [1.272, 7.578, 0.329], [8.02, 3.54, 2.494], [6.652, 2.624, 2.197], [3.378, 4.991, 5.437], [0.189, 2.23, 8.052], [7.721, 2.844, 1.019]]}}, "structure_relaxed_by_dft": {"cubic_cell_side_angstrom": 8.902, "positions_angstrom": {"C": [[6.776, 1.568, 2.288], [0.201, 1.33, 6.013], [6.787, 6.805, 4.834], [8.027, 3.548, 0.275], [8.789, 6.797, 2.511], [6.6, 1.22, 8.857], [2.236, 6.53, 3.382], [6.244, 1.53, 5.432], [6.152, 6.418, 1.169], [5.76, 4.153, 4.835], [2.156, 6.764, 5.7], [1.282, 4.539, 8.516], [4.741, 3.536, 3.948], [2.648, 2.729, 0.661], [5.298, 1.028, 1.962], [5.744, 4.151, 1.073], [3.842, 7.995, 2.2], [7.651, 8.791, 3.676], [1.53, 7.407, 6.854], [1.346, 6.763, 2.213], [8.442, 3.627, 6.709], [7.968, 0.755, 6.893], [4.025, 1.616, 2.536], [1.606, 1.524, 6.6], [5.778, 8.61, 6.813], [7.723, 4.279, 3.271], [7.477, 1.294, 3.503], [5.901, 2.048, 6.773], [8.637, 2.644, 5.48], [2.626, 3.874, 8.558], [4.866, 0.919, 7.106], [5.325, 1.736, 0.467], [4.092, 4.832, 6.286], [1.52, 7.194, 4.479], [5.419, 5.086, 5.734], [7.105, 5.842, 0.375], [6.259, 7.748, 1.524], [0.106, 4.557, 3.978], [1.943, 0.981, 7.925], [1.239, 2.717, 1.191], [8.124, 6.504, 8.708], [3.08, 0.401, 2.613], [1.737, 2.781, 3.689], [6.847, 4.443, 0.144], [3.686, 5.665, 7.44], [2.611, 1.185, 5.539], [0.489, 3.984, 0.759], [7.564, 8.435, 1.179], [1.152, 2.032, 2.523], [0.714, 3.373, 4.595], [5.183, 5.412, 1.618], [4.19, 2.139, 3.958], [7.472, 0.982, 1.097], [6.829, 0.192, 5.918], [3.706, 4.869, 8.675], [2.837, 2.301, 4.595], [4.29, 1.378, 8.391], [3.99, 0.674, 5.884], [5.03, 3.048, 1.023], [7.287, 2.263, 4.633], [0.726, 4.507, 7.09], [1.873, 7.142, 1.067], [8.124, 7.899, 8.813], [0.109, 7.632, 6.609], [3.857, 7.767, 8.633], [8.183, 2.812, 7.907], [5.215, 8.51, 2.003], [6.934, 3.628, 4.267], [7.208, 8.206, 4.831], [3.655, 7.084, 3.373], [1.643, 0.643, 2.263], [4.39, 6.897, 7.652], [5.458, 7.294, 6.886], [7.146, 1.796, 7.629], [3.34, 7.133, 0.974], [8.049, 8.036, 2.493], [3.775, 5.645, 1.083], [2.989, 1.6, 8.642], [4.943, 1.115, 4.753], [6.218, 6.266, 6.122], [8.424, 8.499, 7.633], [3.722, 2.848, 1.682]], "H": [[1.007, 8.877, 2.834], [2.966, 3.143, 5.266], [7.575, 6.124, 4.579], [3.85, 7.648, 4.277], [0.083, 1.895, 2.79], [0.464, 4.733, 1.54], [5.235, 3.639, 2.998], [3.044, 8.44, 8.239], [0.511, 5.495, 6.737], [2.8, 3.414, 7.595], [2.159, 3.691, 3.258], [3.22, 6.913, 5.674], [5.483, 3.034, 6.857], [1.698, 2.594, 6.738], [8.605, 6.349, 3.441], [6.052, 6.677, 4.037], [8.855, 5.268, 4.783], [1.449, 5.578, 8.773], [0.815, 4.941, 3.276], [5.182, 0.269, 4.106], [1.654, 6.9, 7.789], [4.608, 4.32, 8.523], [0.305, 0.698, 5.135], [7.241, 5.16, 2.877], [7.038, 5.969, 6.791], [2.659, 5.912, 7.318], [1.43, 0.382, 1.239], [0.5, 6.898, 4.55], [2.172, 0.346, 5.037], [2.34, 5.473, 3.644], [4.356, 6.274, 3.425], [5.201, 5.354, 2.698], [4.635, 8.447, 0.032], [8.456, 6.718, 6.463], [6.298, 0.215, 8.533], [6.445, 4.342, 8.022], [4.062, 3.788, 6.596], [8.481, 1.321, 0.985], [1.984, 5.701, 5.667], [3.038, 0.239, 3.674], [1.614, 4.252, 6.54], [1.392, 3.841, 5.278], [1.479, 8.254, 4.298], [0.008, 8.118, 5.664], [7.586, 4.263, 6.492], [0.805, 1.988, 0.532], [3.492, 3.69, 2.295], [3.911, 4.249, 3.92], [8.338, 6.172, 1.757], [1.998, 8.367, 7.03], [3.059, 5.199, 1.764], [3.855, 8.506, 5.884], [8.734, 5.996, 8.022], [1.082, 0.678, 8.5], [1.277, 7.61, 0.313], [7.972, 3.617, 2.46], [6.663, 2.623, 2.171], [3.362, 4.888, 5.482], [0.181, 2.227, 8.04], [7.722, 2.84, 1.0]]}}, "run_times": ["melt and quenches on learned NEPs in LAMMPS, and an anneal on PET-MAD-S 1.6, 6 runs (142 to 143 atoms): 6,024 to 6,306 s each on 4 vCPUs (Intel Xeon).", "r²SCAN+rVV10 relaxation in VASP, 6 runs (142 to 143 atoms): 471 to 1,743 s each on 16 vCPUs (AMD EPYC, Intel Xeon).", "a step, with no result, 4 runs: 52 to 268 s each on 16 vCPUs (Intel Xeon).", "r²SCAN+rVV10 elastic constants in VASP, 6 runs (142 to 143 atoms): 615 to 1,485 s each on 16 vCPUs (AMD EPYC, Intel Xeon).", "HSE06 levels in VASP, 4 runs (143 atoms): 356 to 544 s each on 16 vCPUs (AMD EPYC, Intel Xeon).", "r²SCAN optical spectrum in VASP, 4 runs (143 atoms): 432 to 1,218 s each on 16 vCPUs (AMD EPYC, Intel Xeon)."]}